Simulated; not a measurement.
{"step": "Mo(PhEt)2* → Mo(cyclo[C(CHCH3)CHCHCHCHCH])(PhEt)* + H*", "covered_by": "PhEt*, 1 in the cell, or 0.6 a nm²", "abbreviations": {"PhEt": "ethylbenzene, C8H10"}, "face": "Mo(321)", "about": "Part of a network of reactions for the thermal atomic layer deposition of Mo on itself. The slab was cut from the crystal at rev-vdW-DF2's lattice (a = 3.149 Å), and is 8.2 Å thick, with its lowest 45% of atoms held. It has narrow (110) terraces, between close-packed steps. In rev-vdW-DF2's tests of this slab with Cl, CO and an adatom, a finer k-mesh than the energies' moved an energy of adsorption by up to 0.02 eV (0.9%), a wider cell (where the site was the same) by 0.010 eV (0.5%), and more held layers by 0.007 eV (0.4%), where the percentages are of those energies' mean size.", "method": "Plane-wave PAW DFT in our DFT code. rev-vdW-DF2 made the structures and vibrations, from starts that learned potentials proposed, and r²SCAN+rVV10, optB88-vdW and RPBE are single points on those structures. optB88-vdW is close kin to rev-vdW-DF2, so their agreement shows little. RPBE has no dispersion, so it binds large fragments too weakly, to the slab and to each other. A star marks what is adsorbed. Energies are electronic, with no zero-point energy unless they say so. PET-MAD ran with D3 dispersion. The slab is Mo99, with its lowest 45 atoms held, in a cell of 1.67 nm² by 27.5 Å, with a dipole correction. Its k-mesh is 2×2 shifted for structures and 2×2 shifted for energies, which are extrapolated from a Gaussian smearing of 0.2 eV. Each energy had a search for lower electronic states. rev-vdW-DF2's also tested for a magnet, and the other methods have spin only where it found one. In a bond or a structure the slab's atoms are marked (s) and the layer's (l), and z is from the slab's highest atom under the layer alone. Atoms count as bonded within 1.22 times the sum of their covalent radii plus 0.1 Å, and hollows of different stacking aren't told apart. Wavenumbers are with the slab held still, so by the reduced mass the stretch of a bond to one of its atoms is too low, by up to about half where that atom is much the lighter. The layer is held still too, so the stretch of a heavy atom's bond to one of its light atoms can be several times too low. The layer's copies are spectators, and whatever the equation names is added to them. Every structure has that same count, which stay whole on the slab but are arranged anew, and its energy is taken against the layer alone, as its own search arranged it, which needn't be the lowest way. What is added can squeeze the spectators into the rest of a small cell, which can cost more than on a wide face at this coverage. Only a metal atom that is added, bare or in a complex, may bond to spectators, and not if one of its ligands is their like. Any other bond to one counts as another species, and so as another step. Whether such a layer would form, or last at a process's temperature, isn't tested here. Each reactant and product is at its lowest found, in a cell of its own with the whole layer. But Mo(PhEt)2* was sought by landing the free molecule, so a lower form may lie behind a barrier. A path may pass through such a form, and the values still count from the given one.", "the_layer_alone_in_rev-vdW-DF2": {"copies_by_their_bonds": {"C to 1 Mo (×2); C to 2 Mo (×4)": 1}}, "search": "The learned potential PET-MAD began 18 scans and 40 guesses with the bonds half made, tried tops in 64 further arrangements of the spectators, and refined the lowest. DFT tried 2 of its lowest paths, and a lower one may exist. Moves between sites, of the spectators too, are taken to be faster than the step.", "known_errors": ["Against 15 barriers of small molecules on Ru, Rh, Ir and NiAl, derived from measurements (three are those of functionals that match molecular beams, one of them RPBE), the mean absolute error was 0.41 eV (46% of the mean size) in rev-vdW-DF2, 0.50 (55%) in r²SCAN+rVV10, 0.35 (39%) in optB88-vdW and 0.16 (18%) in RPBE. On average rev-vdW-DF2 put the 7 from the gas 0.56 eV (77%) too low, the 5 splittings on the surface 0.29 eV (31%) too low and the 3 recombinations 0.28 eV (22%) too high. In rev-vdW-DF2, 29 differences between them of over 0.2 eV (0.87 on average) were 58% off, and 86% had the right sign. So rev-vdW-DF2 missed our pass mark (0.2 eV and 25%, with differences under 50% off and 85% right in sign). RPBE met it. Trends between faces are barely tested. No measured case had a halogen, a precursor or a large ligand, or was on Mo or a silicide.", "In all 26 whole reactions that were checked against tabulated enthalpies (of metal halides, carbonyls and RuO₄), all four methods put the way from the gaseous precursor to the film too far uphill, by a mean 1.6 to 1.9 eV a molecule (47% to 57% of the mean size). Their spread doesn't show this error, and how it's shared among the steps is unknown.", "That check is of clean faces. Among spectators only two values were checked, water's binding among O on Ru and CO's barrier to burning among O on Rh (with 0.44 of a layer, against the measured 0.5), and the mean absolute error was 0.18 eV (20% of the mean size) in rev-vdW-DF2, 0.33 (37%) in r²SCAN+rVV10, 0.18 (21%) in optB88-vdW and 0.27 (30%) in RPBE. These are too few for a pass.", "A lower arrangement may exist. A fragment that is no step's reactant has seldom had such a start.", "Of 161 random states and tops on covered faces, a search twice as long from another seed found one lower by over 0.1 eV for 29 (18%), by 1.12 eV at most, and only a higher one for 25. It found one for 1 of the 2 that had none.", "In 14 random cases with no spin in the narrower cells, VASP's r²SCAN+rVV10 gave the saddles' heights over their two ends within 0.008 eV of this program's on average (1.0% of their mean size), and 0.04 eV at worst."], "outcome": "The top is a saddle that was converged on DFT's forces, with a negative curvature along its mode. DFT relaxations from its two sides gave the structures before and after it. Those could stop at 0.05 eV/Å, so either may be a shelf and no true minimum.", "top_above_the_reactants_eV": {"covered": {"rev-vdW-DF2": 0.55, "r²SCAN+rVV10": 0.54, "optB88-vdW": 0.65, "RPBE": 0.96, "range": "0.42 eV, 62% of their mean size (0.11 eV without RPBE)"}, "clean": {"rev-vdW-DF2": 0.42, "r²SCAN+rVV10": 0.43, "optB88-vdW": 0.51, "RPBE": 0.77}}, "top_above_the_free_molecule_eV": {"covered": {"rev-vdW-DF2": -5.0, "r²SCAN+rVV10": -5.6, "optB88-vdW": -4.75, "RPBE": -1.43, "range": "4.17 eV, 99% of their mean size (0.85 eV without RPBE)", "signs": "agree"}, "clean": {"rev-vdW-DF2": -5.33, "r²SCAN+rVV10": -5.95, "optB88-vdW": -5.02, "RPBE": -2.12}}, "rise_of_the_top_from_the_clean_face_eV": {"rev-vdW-DF2": 0.33, "r²SCAN+rVV10": 0.35, "optB88-vdW": 0.27, "RPBE": 0.69, "range": "0.42 eV, 102% of their mean size (0.08 eV without RPBE)", "signs": "agree"}, "rates": {"about": "By transition-state theory, at kT/h over the highest in free energy of the top and the two sides, with no tunnelling, diffusion or count of equivalent paths. Where two fragments meet, a constant is per site, and is to be multiplied by both coverages. The adsorbate's atoms vibrate harmonically on a rigid slab, with imaginary modes and those under 50 cm⁻¹ raised to that, which understates the entropy of what is loosely bound. They leave out the layer's own vibrations and the entropy of its arrangements. The products apart have no energy here, so no rise to them is counted.", "°C": [200, 300, 400], "forward": {"rev-vdW-DF2_zero_point_change_to_the_top_eV": -0.16, "rev-vdW-DF2_prefactor_over_the_top_at_300_°C_per_s": "1.7e+12", "log10_rate_constant_per_s": {"rev-vdW-DF2": [8.0, 8.8, 9.3], "r²SCAN+rVV10": [8.1, 8.9, 9.4], "optB88-vdW": [6.9, 7.9, 8.6], "RPBE": [3.6, 5.1, 6.2], "range": [4.5, 3.8, 3.2], "range_without_RPBE": [1.2, 1.0, 0.8]}}, "from_the_gas": {"about": "Of an ideal gas that is trapped at every collision, and then either leaves or takes this step, on 15 sites a nm². It assumes a free way to where the path begins, which may be a ready hole in the layer, so the real chance may be orders of magnitude lower.", "collisions_per_site_and_s_at_10_Pa": [4600.0, 4200.0, 3900.0], "log10_chance_per_collision_if_the_way_in_is_free": {"rev-vdW-DF2": [0.0, 0.0, 0.0], "r²SCAN+rVV10": [0.0, 0.0, 0.0], "optB88-vdW": [0.0, 0.0, 0.0], "RPBE": [0.0, 0.0, 0.0], "range": [0.0, 0.0, 0.0], "range_without_RPBE": [0.0, 0.0, 0.0]}}}, "in_rev-vdW-DF2": {"apart": {"Mo(PhEt)2*": "Mo to 6 Mo; C to 1 Mo (×4); C to 2 Mo (×5); H to 1 Mo"}, "along_the_path": {"before": {"eV_against_the_top_on_the_structures_mesh": -0.56, "parting_C6–H8_Å": 1.1, "bonded": "Mo to 6 Mo; C to 1 Mo (×3); C to 2 Mo (×5); H to 1 Mo"}, "top": {"eV_against_the_top_on_the_structures_mesh": 0.0, "parting_C6–H8_Å": 1.57, "bonded": "Mo to 6 Mo; C to 1 Mo (×6); H to 1 Mo (×2); C to 2 Mo (×4)"}, "after": {"eV_against_the_top_on_the_structures_mesh": -0.5, "parting_C6–H8_Å": 2.72, "bonded": "Mo to 6 Mo; C to 1 Mo (×5); H to 3 Mo; C to 2 Mo (×5); H to 1 Mo"}}, "at_the_top": {"bonds_to_the_slab_Å": {"Mo1–Mo(s)": [2.61, 2.65, 2.72, 2.9, 3.1, 3.13], "C6–Mo(s)": [2.38], "H8–Mo(s)": [1.83], "C9–Mo(s)": [2.16], "C10–Mo(s)": [2.39, 2.45], "C12–Mo(s)": [2.38, 2.57], "C14–Mo(s)": [2.36, 2.51], "C16–Mo(s)": [2.19], "C18–Mo(s)": [2.42], "C30–Mo(s)": [2.28, 2.38], "H31–Mo(s)": [2.12], "C32–Mo(s)": [2.25], "C34–Mo(s)": [2.69]}, "own_bonds_Å": {"C2–C6": 1.51, "C6–C9": 1.46, "C9–C10": 1.46, "C10–C12": 1.47, "C12–C14": 1.48, "Mo1–C16": 2.63, "C14–C16": 1.48, "C9–C18": 1.44, "C16–C18": 1.47, "C20–C24": 1.54, "Mo1–C27": 2.29, "C24–C27": 1.51, "Mo1–C28": 2.52, "C27–C28": 1.42, "C28–C30": 1.48, "C30–C32": 1.45, "C32–C34": 1.42, "Mo1–C36": 2.33, "C27–C36": 1.44, "C34–C36": 1.43}, "bader_charge_e": -1.92, "bader_charges_e": {"Mo1": 0.4, "C2": 0.03, "C6": -0.1, "C9": -0.14, "C10": -0.27, "C12": -0.23, "C14": -0.24, "C16": -0.26, "C18": -0.2, "C20": 0.03, "C24": 0.06, "C27": -0.13, "C28": -0.13, "C30": -0.3, "C32": -0.17, "C34": -0.11, "C36": -0.17}, "work_function_eV": {"the_layer_alone": 4.01, "with_it": 3.43}, "wavenumbers_cm-1": "946i 33 71 78 97 99 108 120 129 144 154 162 166 178 196 208 223 276 277 286 300 336 342 364 369 409 413 469 472 513 536 539 548 562 588 628 640 677 714 729 745 751 767 776 811 818 825 847 859 880 890 923 923 939 944 956 980 987 1007 1019 1023 1040 1044 1063 1065 1087 1106 1161 1169 1211 1224 1239 1245 1274 1275 1296 1298 1323 1353 1356 1357 1367 1375 1384 1410 1420 1423 1426 1438 1441 1452 1620 2561 2719 2840 2900 2923 2925 2935 2944 2948 2997 3005 3006 3016 3031 3035 3058 3073 3082 3095", "to_the_nearest_spectators_Å": ["H5–H(l) 1.97"], "structure_Å": "Mo1 0.00 0.00 0.84; C2 -3.64 4.73 2.69; H3 -2.62 4.62 2.27; H4 -3.55 4.68 3.79; H5 -3.95 5.75 2.41; C6 -4.61 3.69 2.18; H7 -5.64 3.84 2.54; H8 -4.88 4.26 0.75; C9 -4.23 2.28 2.18; C10 -5.31 1.32 1.93; H11 -6.23 1.49 2.51; C12 -4.99 -0.07 1.55; H13 -5.56 -0.87 2.03; C14 -3.58 -0.39 1.24; H15 -3.32 -1.44 1.36; C16 -2.48 0.54 1.54; H17 -1.69 0.12 2.21; C18 -2.88 1.93 1.79; H19 -2.07 2.61 2.11; C20 1.30 2.35 4.65; H21 1.30 1.55 5.41; H22 0.90 3.27 5.12; H23 2.34 2.54 4.36; C24 0.46 1.96 3.43; H25 0.47 2.79 2.69; H26 -0.59 1.80 3.73; C27 1.00 0.71 2.77; C28 2.14 0.76 1.93; H29 2.51 1.74 1.62; C30 3.10 -0.36 1.82; H31 4.18 -0.10 2.04; C32 2.63 -1.65 2.30; H33 3.32 -2.47 2.49; C34 1.26 -1.74 2.68; H35 0.89 -2.73 2.97; C36 0.48 -0.60 3.04; H37 -0.38 -0.73 3.71; Mo(s) -0.44 -0.84 -1.60; Mo(s) 1.94 0.60 -1.54; Mo(s) -2.38 0.76 -0.64; Mo(s) -0.04 2.21 -0.74; Mo(s) 2.07 -1.48 0.13; Mo(s) -0.29 -2.97 -0.03; Mo(s) -4.43 2.63 0.06; Mo(s) -6.70 1.07 0.01; Mo(s) -4.80 -0.44 -0.79; Mo(s) 4.58 -0.20 -0.04; H(l) -5.87 5.92 1.96"}}, "notes": ["The two faces' tops are bound in unlike ways, so their difference includes a change of path."], "doubts": ["The barrier to getting through the layer from the gas has no estimate here, and may be what limits this step.", "Some of these results are doubtful; see the notes after them."], "notes_on_the_results": {"doubts": ["Mo(PhEt)2* has a ring that lies on the surface, and holds its Mo by only one carbon, so it's well on the way to splitting.", "Mo(PhEt)2* on the clean face has a ring that lies on the slab, and holds its Mo by only one carbon, so it's well on the way to splitting."]}, "run_times": ["a search for a fragment's layers with the learned potential PET-MAD (225 atoms): 5,498 s on 16 vCPUs (AMD EPYC).", "anneals by molecular dynamics, and relaxations with a learned potential, and not DFT (117 atoms): 106 s on one shared H100.", "relaxations with a learned potential, and not DFT (117 atoms): 2 s on one shared H100.", "rev-vdW-DF2 relaxation of a slab in our DFT code, 5 runs (117 atoms): 313 to 882 s each on 16 vCPUs (AMD EPYC).", "rev-vdW-DF2 single point on a slab in our DFT code, with a search for lower electronic states, 3 runs (117 to 154 atoms): 90 to 954 s each on 16 vCPUs (AMD EPYC, Intel Xeon).", "a search for a fragment's poses with the learned potential PET-MAD (136 atoms): 2,212 s on 16 vCPUs (Intel Xeon).", "a search for a step's saddles with the learned potential PET-MAD, 2 runs (136 to 154 atoms): 1,703 to 2,043 s each on 16 vCPUs (AMD EPYC, Intel Xeon).", "a search for a fragment's poses among spectators with the learned potential PET-MAD (154 atoms): 1,663 s on 16 vCPUs (AMD EPYC).", "rev-vdW-DF2 search for a saddle and its ends in our DFT code, with the learned potential PET-MAD choosing the steps (154 atoms): 2,649 s on 16 vCPUs (Intel Xeon).", "r²SCAN+rVV10 single point on a slab in our DFT code, with a search for lower electronic states, 2 runs (117 to 154 atoms): 324 to 369 s each on 16 vCPUs (AMD EPYC, Intel Xeon).", "optB88-vdW single point on a slab in our DFT code, with a search for lower electronic states, 2 runs (117 to 154 atoms): 68 to 97 s each on 16 vCPUs (AMD EPYC).", "RPBE single point on a slab in our DFT code, with a search for lower electronic states, 2 runs (117 to 154 atoms): 54 to 62 s each on 16 vCPUs (AMD EPYC).", "rev-vdW-DF2 force constants of an adsorbate by finite differences in our DFT code, 7 runs (154 atoms): 1,189 to 4,464 s each on 16 vCPUs (AMD EPYC, Intel Xeon)."]}